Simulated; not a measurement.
{"formula": "ZnPuF5", "space_group": "C2/c", "property": "band gap", "method": {"name": "HSE06, without phonons or spin–orbit coupling", "program": "dft", "known_error": "We have no test on such magnets, and in our tests on four magnetic dioxides of actinides HSE06 missed the measured gap by 0.3 eV on average."}, "notes": ["Spin–orbit coupling, which is left out, splits a partly filled f shell, and may change this gap markedly.", "Coordinates of k are in the reciprocal axes of the conventional cell.", "The remaining notes are on the crystal's structure and ground state.", "A partly filled 5f shell has several states in r²SCAN, and a calculation can end in one that is up to 0.1 eV per atom above the lowest, with another gap and another ranking of the magnetic orders.", "r²SCAN puts the filled 5f levels of plutonium too high and the empty ones too low, so the real gap may be much wider than r²SCAN's, as it was by 1.5 to 2 eV in our tests of three dioxides.", "r²SCAN can choose the wrong magnetic order, or give one to a crystal that really has none."], "caution": "The crystal's structure or ground state is in some doubt; see the notes after the results.", "structure": {"cell": {"a": 9.256, "b": 6.695, "c": 7.877, "beta": 115.45}, "sites": [["Zn", "4a", 0, 0, 0], ["Pu", "4e", 0, 0.4485, 0.25], ["F", "4e", 0, 0.09, 0.25], ["F", "8f", 0.0154, 0.3061, 0.9735], ["F", "8f", 0.2333, 0.0283, 0.6229]], "relaxed_in": "r²SCAN", "starting_structure": "a calculated one from the Alexandria database"}, "values": {"band_gap_eV": 3.89, "gap_type": "direct", "valence_top_at": "zone-boundary point k = (0.5, 0.5, 0)", "conduction_bottom_at": "zone-boundary point k = (0.5, 0.5, 0)", "least_direct_gap_eV": 3.89, "band_gap_with_spin_orbit_eV": null}, "ground_state": {"method": "r²SCAN", "program": "dft", "energy_above_hull_meV_per_atom": 97, "band_gap_eV": 1.22, "band_gap_with_spin_orbit_eV": 1.02, "magnetic_order": "antiferromagnetic", "kind_of_order_is_decided_in_this_method": false}, "notes_on_the_results": {"notes": ["The valence bands are as high at Γ, to within 0.01 eV.", "HSE06 with spin–orbit coupling isn't set up here for magnets. The change that the coupling makes in r²SCAN would leave a gap of 3.69 eV, but what it does to this partly filled shell there needn't hold in HSE06.", "The remaining notes are on the crystal's structure and ground state.", "The ground state's moments on plutonium are the spins alone, without the orbital moments that spin–orbit coupling brings. The real moments on plutonium, and their order, may be quite different, or they may vanish.", "The magnetic order is undecided, since the lowest states are too close to rank with confidence.", "The gap depends on the order: in r²SCAN and on the same k-points, another state, with a net moment of 5.0 μB per formula unit, has a gap that is 0.10 eV narrower."]}, "run_times": {"this_property": ["HSE06 single point with band energies, 2 runs (14 atoms, 36 k-points, bands at 5 k-points, spin-polarised): 4.0 to 5.3 min each on 16 vCPUs (Intel Xeon).", "PBEsol+U single point, 2 runs (14 atoms, 12 k-points, spin-polarised): 11 to 12 s each on 4 vCPUs (AMD EPYC).", "PBEsol+U search for the lowest filling of the orbitals (14 atoms, 12 k-points, spin-polarised, light settings): 33 s on 4 vCPUs (AMD EPYC).", "Together these used 2.5 vCPU-hours."]}}